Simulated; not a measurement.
{"formula": "MgV5O12", "space_group": "P1", "property": "magnetic ordering temperature, exchange couplings and magnons", "method": {"name": "r²SCAN+U (U = 1 eV on V) fit to collinear orders' energies, with a classical Monte Carlo", "program": "The DFT code and UppASD 6.0.2", "known_error": "On oxides and fluorides with a U it was mostly too low, and came within a quarter of the measured ordering temperature for 7 of 9 in our first test but only 1 of 11 in a second, where it gave 0.1 to 2 times the measured one, and it was far too high for a ferromagnetic iodide."}, "notes": ["These values belong to the calculated collinear order, which may well not be the real one, and another order would have others.", "The couplings are from the energies of collinear orders, with the relaxed crystal held. 24 runs were made, in cells of up to 36 atoms. The k-meshes have 40 to 80 points.", "The Curie–Weiss temperature is much rougher than an ordering temperature, and can have the wrong sign where couplings compete.", "A coupling's neighbours are the number of such pairs that an atom of its first site has, on average.", "With a U the couplings and magnons may still be too strong. Classical spins order too low, which can hide that in the temperature.", "An element's sites are numbered as they come in the structure.", "The remaining notes are on the crystal's structure and ground state.", "In our tests on oxides, the gap in r²SCAN with a U missed measured ones by 0.5 eV on average, and was about as often too wide as too narrow.", "r²SCAN+U can choose the wrong magnetic order, or give one to a crystal that really has none."], "caution": "The crystal's structure or ground state is in some doubt; see the notes after the results.", "structure": {"cell": {"a": 5.759, "b": 6.671, "c": 6.746, "alpha": 84.26, "beta": 74.37, "gamma": 75.23}, "sites": [["Mg", "1a", 0.0012, 0.0007, -0.0016], ["V", "1a", 0.4837, 0.8338, 0.1691], ["V", "1a", 0.4937, 0.3066, 0.2852], ["V", "1a", 0.5095, 0.705, 0.692], ["V", "1a", 0.9873, 0.1231, 0.4793], ["V", "1a", 0.9985, 0.5304, 0.8775], ["O", "1a", 0.0074, 0.3041, 0.9968], ["O", "1a", 0.1409, 0.9596, 0.2599], ["O", "1a", 0.2041, 0.2918, 0.4303], ["O", "1a", 0.3023, 0.541, 0.7409], ["O", "1a", 0.4032, 0.8793, 0.8807], ["O", "1a", 0.4739, 0.5433, 0.1648], ["O", "1a", 0.5274, 0.8135, 0.4586], ["O", "1a", 0.6072, 0.1014, 0.1226], ["O", "1a", 0.6912, 0.2736, 0.4476], ["O", "1a", 0.8071, 0.5593, 0.7059], ["O", "1a", 0.8736, 0.7256, 0.0451], ["O", "1a", 0.993, 0.9945, 0.7006]], "relaxed_in": "r²SCAN+U (U = 1 eV on V)", "starting_structure": "a calculated one from the Materials Project"}, "values": {"curie_temperature_K": 29, "mean_field_temperature_K": 216, "curie_weiss_temperature_K": 168, "model_keeps_the_order": true, "magnon_bandwidth_meV": 169, "spin_wave_stiffness_meV_Å2": 40, "exchange_stiffness_pJ_per_m": 0.2, "mean_spins_with_what_they_induce_μB": {"V1": 2.0, "V4": 1.0}, "chief_couplings": [{"pair": "V1–V4", "distance_Å": 3.32, "neighbours": 1, "J_meV": 49.9}, {"pair": "V1–V4", "distance_Å": 4.84, "neighbours": 1, "J_meV": 0.14}, {"pair": "V1–V4", "distance_Å": 5.44, "neighbours": 1, "J_meV": 1.4}, {"pair": "V1–V4", "distance_Å": 6.06, "neighbours": 1, "J_meV": 2.5}, {"pair": "V1–V1", "distance_Å": 5.76, "neighbours": 2, "J_meV": 0.28}, {"pair": "V1–V1", "distance_Å": 6.67, "neighbours": 2, "J_meV": -0.6}, {"pair": "V1–V1", "distance_Å": 6.75, "neighbours": 2, "J_meV": -0.19}, {"pair": "V4–V4", "distance_Å": 5.76, "neighbours": 2, "J_meV": 1.4}, {"pair": "V4–V4", "distance_Å": 6.67, "neighbours": 2, "J_meV": 0.19}, {"pair": "V4–V4", "distance_Å": 6.75, "neighbours": 2, "J_meV": 0.6}]}, "ground_state": {"method": "r²SCAN+U", "program": "dft", "energy_above_hull_meV_per_atom": 43, "magnetic_order": "ferromagnetic", "kind_of_order_is_decided_in_this_method": false}, "notes_on_the_results": {"notes": ["They are fitted to E = −Σ J e·e over pairs of unit vectors, so a positive J favours parallel spins. There are 13 couplings, out to 6.7 Å, which take in those of longer bonds. Of the couplings, 3 are too small to tell from none, and taken as none. The fit misses the energies by 0.05 meV per spin, where those energies span 55 meV per spin.", "All of one atom's couplings add up to: V1 +53.1, V4 +58.5 meV.", "In the model this order is stable against every small turn, so no spiral, canting or other order lies lower.", "The magnons are from linear spin-wave theory without anisotropy. Their stiffness is the geometric mean of three principal values that run from 11 to 94 meV Å².", "With the same couplings, quantum spins that all had one S would have mean-field and Curie–Weiss temperatures (S + 1)/S times as large as these classical ones. But the model's moments differ in size, and if the real spins do too, no such factor holds.", "The remaining notes are on the crystal's structure and ground state.", "The magnetic order is undecided, since the lowest states are too close to rank with confidence.", "The gap depends on the order: in r²SCAN+U and on the same k-points, another state, with opposed spins and no net moment, has a gap that is 0.06 eV wider."]}, "run_times": {"this_property": ["r²SCAN+U single point, 24 runs (spin-polarised): from 21 s (18 atoms, 80 k-points) to 68 s (36 atoms, 48 k-points) on 16 vCPUs (AMD EPYC), summing to 20 min.", "UppASD, classical Heisenberg Monte Carlo temperature scan with the model's ground state and spin waves (2 spins and 10 couplings per cell, supercells of some thousands of spins): 18 s on 16 vCPUs (AMD EPYC).", "Together these used 5.4 vCPU-hours."]}}